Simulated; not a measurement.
{"formula": "Ca4PuS5", "space_group": "I4/mmm", "property": "orbital make-up of the electronic states", "method": {"name": "r²SCAN, with Löwdin's projections of the states", "program": "our DFT code", "known_error": "In our tests on 61 crystals, our DFT code and VASP agreed within 0.05 eV on a centre and 1 point on a share nine times in ten, but another choice of orbitals often changes a share by 10 to 60% of itself, and typically moves a centre by 0.1 eV, or by 0.3 for an early metal's d and 0.7 for a metal's p."}, "notes": ["Our DFT code projects the states on free atoms' orbitals, made orthogonal by Löwdin's method, and our own script averages over energy, so counts and shares are approximate.", "A shell's centre is the mean energy of the middle 80% of its filled states, over all its element's atoms, and its marks are the means around their 10% and 90% points. Its count includes its share of the bonds, so a formally empty shell has one too.", "Energies are from the Fermi level, and states are counted down to −12 eV, or −17 for Pu 6d and S 3p. A shell may have gaps between its marks, so its centre is a mean and needn't be a level. Weight in a distant band can pull a mark far out, and the centre too.", "In reality the 5f states of Pu are much changed by spin–orbit coupling and by correlation, which are left out, so their figures are only a rough guide.", "Densities of states are of both spins, and are converged to about 5%, except beside narrow peaks and in dips. Those at the Fermi level are averaged over about 0.1 eV, so beside a steep edge they take in its tail.", "The rest of the states lies in shells that aren't named, such as most elements' outer s, or in no orbital, as between the atoms. Most metals' empty p shells aren't projected on, so their neighbours' counts and shares take in part of that weight.", "The empty d shell of Ca is projected on for the shares, and not for the counts.", "The d shells of Ca and Pu are wide enough to take in part of the neighbours' states, so their weight in the filled states and at the Fermi level can be too high.", "The remaining notes are on the crystal's structure and ground state.", "A partly filled 5f shell has several states in r²SCAN, and a calculation can end in one that is up to 0.1 eV per atom above the lowest, with another gap and another ranking of the magnetic orders. In our tests, r²SCAN's volumes for metals with moments on plutonium ran from 6% too small to 10% too large.", "The ground state's moments on plutonium are the spins alone, without the orbital moments that spin–orbit coupling brings. The real moments on plutonium, and their order, may be quite different, and in many such metals they vanish.", "DFT can miss strong correlation in the 5f bands of plutonium, so the real states at the Fermi level may be quite different.", "r²SCAN can give a metal moments that are too large, or that the real one lacks, and can choose the wrong order."], "caution": "The crystal's structure or ground state is in some doubt; see the notes after the results.", "values": {"filled_shells": {"Pu 6d": {"electrons_per_atom": 2.1, "centre_eV": null, "lower_mark_eV": null, "upper_mark_eV": -0.6}, "Pu 5f": {"electrons_per_atom": 5.6, "centre_eV": -0.75, "lower_mark_eV": -1.9, "upper_mark_eV": -0.3}, "S 3p": {"electrons_per_atom": 5.2, "centre_eV": -4.28, "lower_mark_eV": -5.3, "upper_mark_eV": -3.5}}, "states_at_the_fermi_level_per_eV_per_atom": 0.17, "mean_states_per_eV_per_atom_in_ranges_from_the_fermi_level": {"−1.5 to 0 eV": 0.4, "−0.3 to 0 eV": 0.2, "0 to 0.3 eV": 0.2, "0 to 1.5 eV": 0.33}, "shares_at_the_fermi_level_percent": {"Pu 5f": 67, "Pu 6d": 14, "Ca 3d": 14, "S 3p": 3, "the rest": 2}, "states_at_the_fermi_level_per_eV_per_atom_of_its_element": {"Ca 3d": 0.056, "Pu 6d": 0.24, "Pu 5f": 1.11, "S 3p": 0.011}}, "structure": {"cell": {"a": 4.021, "c": 28.596}, "sites": [["Ca", "4e", 0, 0, 0.2004], ["Ca", "4e", 0, 0, 0.3992], ["Pu", "2a", 0, 0, 0], ["S", "2b", 0, 0, 0.5], ["S", "4e", 0, 0, 0.1008], ["S", "4e", 0, 0, 0.2999]], "relaxed_in": "r²SCAN", "starting_structure": "a calculated one from the Alexandria database"}, "ground_state": {"method": "r²SCAN", "program": "our DFT code", "energy_above_hull_meV_per_atom": 22, "magnetic_order": "antiferromagnetic", "kind_of_order_is_decided_in_this_method": false}, "notes_on_the_results": {"notes": ["Part of Pu 6d lies far down, among the s bands, which pull its lower mark down to −14.1 eV, and can pull its centre too, which comes out at −5.52 eV, so neither is given as a value.", "Within 1.5 eV of the Fermi level the density of states, per eV and atom and averaged over about 0.1 eV, is highest (0.95) at −0.45 eV. It stays above half of that from −0.62 to −0.28 eV. Unaveraged, it is under 0.002, as in a gap or a very light band, from about −2.88 to −1.38 eV.", "The remaining notes are on the crystal's structure and ground state.", "The magnetic order is undecided, since the lowest states are too close to rank with confidence.", "Spin–orbit coupling takes the ground state's density of states at the Fermi level from 0.17 to 0.56 per eV per atom. So large a change may come from a sharp peak, and is then unreliable."]}, "run_times": {"this_property": ["Our DFT code, r²SCAN single point with density of states, 2 runs (20 atoms, 243 k-points, 768-point k-mesh for the density of states, spin-polarised): 73 to 83 s each on 16 vCPUs (Intel Xeon).", "Of these, the runs added for the analysis of the shells (methods run: r²SCAN) used 22 vCPU-minutes.", "Of these, the runs added for the analysis of the Fermi level (methods run: r²SCAN) used 19 vCPU-minutes.", "A calculation may also rest on runs that weren't added for it."]}}